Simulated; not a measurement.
{"formula": "GaSe2", "space_group": "P1", "property": "point defect", "of": {"defect": "Sb on Se's site", "site": ["Se", "1a", 0.4014, 0.4863, 0.4292]}, "method": {"name": "r²SCAN+rVV10 supercell at one k-point, searched from several starting structures in PBEsol, corrected for its size, and set against HSE06's band edges", "program": "VASP 6.6.1, with our DFT code for the band edges and the permittivity, and pydefect 0.10.1 for the correction", "known_error": "Twenty-four acceptors' levels were 0.26 eV from measured ones on average, and mostly too deep; formation energies were 0.5 eV off for Schottky and Frenkel pairs, nearly all in halides, and a like calculation of neutral oxygen vacancies was 0.8 eV off."}, "caution": "Some of these results are doubtful; see the notes after them.", "structure": {"cell": {"a": 3.849, "b": 6.041, "c": 6.901, "alpha": 69.54, "beta": 87.06, "gamma": 81.91}, "sites": [["Ga", "1a", 0, 0, 0], ["Ga", "1a", 0.324, 0.582, 0.739], ["Se", "1a", 0.1234, 0.9949, 0.6667], ["Se", "1a", 0.4014, 0.4863, 0.4292], ["Se", "1a", 0.4973, 0.8919, 0.2387], ["Se", "1a", 0.8427, 0.4184, 0.9709]], "relaxed_in": "r²SCAN+rVV10", "starting_structure": "a calculated one from the Alexandria database"}, "values": {"host_band_gap_eV": 1.6, "stable_charges": [1, 0, -1], "transition_levels": [{"charges": "+1/0", "above_valence_band_eV": 0.76, "below_conduction_band_eV": 0.84}, {"charges": "0/-1", "above_valence_band_eV": 1.0, "below_conduction_band_eV": 0.6}], "formation_energy_with_fermi_level_at_valence_band_top_eV": {"+1": 0.4, "0": 1.16, "-1": 2.16}, "formation_energy_with_fermi_level_in_mid_gap_eV": 1.16, "growth_for_these_energies": {"favours_the_defect": "most", "chemical_potentials_from_elements_at_0_K_eV": {"Sb": -0.73, "Se": 0.0}, "in_equilibrium_with": ["the phases into which the crystal would decompose, in its place", "elemental Se", "solid SbSe₂ (structure by analogy)"]}, "unpaired_electrons": {"+1": 0, "0": 1, "-1": 0}, "capture_of_a_carrier": {"charge_before": -1, "captures": "hole", "zero_phonon_line_eV": 1.0, "relaxation_energy_eV": 0.36, "mean_phonon_energy_meV": 18, "huang_rhys_factor": 20.6, "classical_barrier_to_nonradiative_capture_eV": 0.28, "emission_peak_if_radiative_eV": 0.64, "emission_width_at_300_K_eV": 0.33}}, "ground_state": {"method": "r²SCAN+rVV10", "program": "our DFT code", "energy_above_hull_meV_per_atom": 82, "magnetic_order": "none"}, "notes_on_the_results": {"notes": ["Charges from +1 to −1 were calculated, in a supercell of 48 atoms whose images lie 10.6 Å apart. There, at one mean-value k-point, away from Γ, VASP relaxed eleven defect structures with PBEsol, and then, with r²SCAN+rVV10, the best at each charge that the defect held. A relaxation stops, often at its first step in the second functional, once it is predicted to gain under 4 meV more in the first or 8 meV in the second, and that gain is counted. One that runs out of steps may have up to 50 meV left. The size correction (after Kumagai and Oba) uses a static permittivity of 8.3 to 17.6 by axis. Of three sites it is on the one that is lowest at a charge of −1, by 0.33 and 0.94 eV in PBEsol. Its other charges were started only there, and on another site its levels may differ. Of the four sites that Se has, only three were calculated.", "Aligned by the mean electrostatic potential, HSE06's valence-band top lies 0.31 eV below r²SCAN+rVV10's, and its conduction-band bottom 0.25 eV above r²SCAN+rVV10's, whose gap is 1.04 eV with the supercell's settings. Unless it is said below, a deep level stays put while those edges move, so its depth changes by that edge's shift.", "At a charge of −1, it has 3 Se at 2.60 to 3.13 Å and 1 Ga at 2.66 Å, where Se had 1 Ga at 2.40 Å and 2 Se at 2.41 to 3.16 Å, and lies 0.6 Å off the site, and one Se atom has moved 0.8 Å towards the defect's site. At a charge of 0, with one unpaired electron and 65% of the atoms' spin on two Se, it has 1 Ga at 2.69 Å and 4 Se at 2.70 to 3.22 Å, where Se had 1 Ga at 2.40 Å and 2 Se at 2.41 to 3.16 Å, and lies 0.9 Å off the site. At a charge of +1, it has 1 Ga at 2.72 Å and 4 Se at 2.86 to 3.04 Å, where Se had 1 Ga at 2.40 Å and 2 Se at 2.41 to 3.16 Å, and lies 0.9 Å off the site.", "These energies put the crystal 82 meV per atom above its competing phases of other formulas, so it is taken as level with them, which narrows the chemical potentials' range or fixes them.", "At a charge of −1 the defect can capture a hole from the valence-band top, which frees 1.00 eV. The atoms then move, by 6.3 amu^½ Å in mass-weighted distance, and give 0.36 eV to phonons, so the emission peaks at 0.64 eV. Of that relaxation, 0.06 eV is the correction for the cell's size, mostly for the ions' polarisation beyond it. The motion and its forces are only those within the cell. By the forces that set off that motion, the phonons' mean energy is 18 meV, and so the Huang–Rhys factor is 21. That makes the band 0.19 eV wide at half its height in the cold, and 0.33 eV at 300 K. The two states' parabolas cross 0.28 eV up, which is the classical barrier to capture without light. Any error in HSE06's gap passes into these energies. Stiff modes rule the phonons' mean energy, so the Huang–Rhys factor is a lower bound. In our tests in GaN, this method's emission peaks were 0.15 to 0.9 eV too low.", "No growth is in equilibrium with so unstable a crystal. Its own atoms' chemical potentials are on average 0.08 eV higher than those that are used, and one element's may be many times that, which would shift the formation energies, but not the levels.", "The charge 0 is stable by only 0.12 eV, which is within this method's error, so it may not be stable at all. Only the nearest neighbours are listed, so longer bonds may be left out.", "The remaining notes are on the crystal's structure and ground state.", "At its size, the gap in r²SCAN+rVV10 is typically 20 to 40% too narrow, by our tests, and can be under half the real one."]}, "run_times": {"this_property": ["Our DFT code, r²SCAN single point, 2 runs (6 atoms): 13 s (72 k-points) and 30 s (280 k-points) on 4 vCPUs (AMD EPYC).", "Our DFT code, r²SCAN single point with band energies, 3 runs (6 atoms, 72 k-points): from 17 s (bands at 75 k-points) to 27 s (bands at 216 k-points) on 4 vCPUs (AMD EPYC), summing to 66 s.", "Our DFT code, HSE06 single point with band energies (6 atoms, 112 k-points, bands at 4 k-points): 2.2 min on 16 vCPUs (AMD EPYC).", "Our DFT code, r²SCAN single point with band energies (6 atoms, 144 k-points, bands at 4 k-points): 24 s on 4 vCPUs (Intel Xeon).", "Our DFT code, r²SCAN DFPT Γ-point phonons, permittivity and Born charges with their ground state (6 atoms, 160 k-points, 576-point k-mesh for the density and further k-points of its own for the field's response): 1.9 min on 16 vCPUs (AMD EPYC).", "pydefect, finite-size charge corrections, 11 runs: 2 s each on 4 vCPUs (AMD EPYC), summing to 22 s.", "Its runs, timed or not, include those on the perfect crystal, and any on an element, but not those behind its hull of competing phases."]}}